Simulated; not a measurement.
{"formula": "MnSb2O4", "space_group": "P4_2/mbc", "property": "altermagnetism and spin splitting", "method": {"name": "r²SCAN+U (U = 1.7 eV on Mn)", "program": "dft", "known_error": "Its classing of a given order agreed with a second analysis for all 137 antiferromagnets in our tests, so it is as sure as the calculated order and structure."}, "notes": ["The values leave out spin–orbit coupling.", "The remaining notes are on the crystal's structure and ground state.", "In our tests on oxides of divalent Mn or Ni, the gap in r²SCAN with a U was mostly too narrow, by up to 1.8 eV.", "r²SCAN+U can choose the wrong magnetic order, or give one to a crystal that really has none."], "structure": {"cell": {"a": 8.763, "c": 6.007}, "sites": [["Mn", "4d", 0, 0.5, 0.25], ["Sb", "8h", 0.1676, 0.18, 0], ["O", "8g", 0.18, 0.68, 0.25], ["O", "8h", 0.1438, 0.3999, 0]], "relaxed_in": "r²SCAN+U (U = 1.7 eV on Mn)", "starting_structure": "a calculated one from the Materials Project"}, "values": {"is_altermagnet": false, "largest_spin_moment_within_a_sphere_μB": 4.21, "best_other_order_less_best_altermagnet_meV_per_magnetic_atom": -18}, "measured": ["Measured: ordered moment 4.52 μB (for Mn, neutron powder diffraction).", "Measured: ordered moment 4.32 μB (for Mn, 5 K, neutron powder diffraction)."], "ground_state": {"method": "r²SCAN+U", "program": "dft", "energy_above_hull_meV_per_atom": 0, "magnetic_order": "antiferromagnetic"}, "notes_on_the_results": {"notes": ["In the calculated order, spins are opposed in all of the Mn–Mn pairs at 3.00 Å. The real crystal's pattern can be another.", "It isn't an altermagnet, since an inversion takes one spin's atoms to the other's, which makes the two spins' bands the same at every k-point. Of the orders that were searched, the best altermagnet lies 18 meV per Mn higher. That compares the best order of each sort on the structure and k-points of the search's rougher runs, and so leaves out what each gains by relaxing."]}}